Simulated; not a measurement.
{"molecule": "Ti(NMe2)3(O2CH)", "what": "How tris(dimethylamido)(formato)titanium ionises, takes up an electron and breaks into ions, in the gas", "formula": "C7H19N3O2Ti", "ligands": {"NMe2": "dimethylamido", "O2CH": "formato"}, "about": "Each species is calculated as one molecule in vacuum, in its lowest form found. Molecules are chosen to fill series, and some have never been made.", "series": ["The ions of M(NMe2)3(O2CH), in the gas", "The ions of Ti(NMe2)3X, in the gas", "Ions by the loss of NMe2 from M(NMe2)3(O2CH), in the gas", "Ions by the loss of NMe2 from Ti(NMe2)3X, in the gas", "Ions by the loss of O2CH from M(NMe2)3(O2CH), in the gas", "Ions by the loss of X from Ti(NMe2)3X, in the gas"], "method": {"program": "PySCF 2.15.1, with density fitting. Our own code converges most of its orbitals, by direct minimisation, moves the atoms, and does some of its sums in a faster order.", "structures": "Relaxed in ωB97X-D3(BJ) and def2-TZVP (def2-SVP on C and H past 12 atoms), with core potentials beyond Kr, and with diffuse s and p functions for an anion. Differences of its forces gave the harmonic vibrations. Hirshfeld's charges and spins rest on spherical, spin-restricted Hartree–Fock atoms in their ground configurations, with fractional fillings.", "search": "A neutral's shapes, conformers and spins were searched with the learned potential OrbMol-v2, and then with DFT. Each ion was relaxed in its likely spins, first in def2-SVP, from the neutral's structure, from forms that the potential proposed and, with up to 8 atoms, from stretched and bent ones. NMe2⁺ also started with a hydrogen moved on to the radical's N, O or S. An ion is given in the lowest form that any start reached, even if its bonds changed. Other isomers weren't searched for, and may lie lower.", "energies": "Differences of single points on those structures, with all electrons and scalar relativity (X2C), in x2c-TZVPPall with diffuse s, p and d functions (on H, x2c-TZVPall with a diffuse s). Each electronic state is the lowest found in ωB97X-D3(BJ), and the other methods start from it. Open shells are unrestricted, and so is a singlet where that was found to lower it. The main method is ωB97M-V, whose VV10 term is added after convergence, and B2GP-PLYP is a double hybrid. Each species has the spin that is lowest in ωB97M-V, unless all three other functionals put another lower. PBE0, and r²SCAN more so, tend to spread a hole or an extra electron too widely, which makes such ions too stable. An anion counts only if it holds its electron, in ωB97M-V and at its own structure, since the energy of one that doesn't depends on the basis.", "shared_terms": "Every method's value includes the same spin–orbit shift, from two-component X2C with Boettger's screening, in a split-valence basis, with 30% exact and 70% non-collinear Slater exchange, whose spin part is scaled where a transition metal's spin would otherwise change. In tests that scaling itself lowered a state by up to 0.14 eV (2% of an ionisation energy), and which states had it isn't recorded. The shift can also miss much of a degenerate level's lowering, which matters most in small radicals of heavy metals. Adiabatic values and thresholds are for 0 K, with the same unscaled zero-point energies. Vertical ones have none. An affinity is positive where the anion lies below the neutral.", "neutrals_whose_search_was_refined_in_PBE0-D3(BJ)_in_dft": ["Ti(NMe2)3(O2CH)", "NMe2", "Ti(NMe2)3", "O2CH"]}, "checks_against_measurements": ["On 24 measured vertical ionisation energies of transition metals' compounds (d⁰ and d¹⁰ halides and oxides, metallocenes and two carbonyls), ωB97M-V is off by a mean of 0.22 eV (2.3%), which passes the limit of 5% that was set beforehand, as do its trends. It had no case like this one, so this counts as unchecked.", "On 23 measured adiabatic ionisation energies of transition metals' compounds (small oxides, carbonyls, Cp compounds and three monofluorides), ωB97M-V is off by a mean of 0.22 eV (2.9%), which passes the limit of 5% that was set beforehand, as do its trends. It had no case like this one, so this counts as unchecked.", "On 36 measured adiabatic electron affinities of transition metals' compounds (mostly oxides and carbonyls, with only two halides), ωB97M-V is off by a mean of 0.20 eV (9.8%), which passes the limit of 12% that was set beforehand, as do its trends. It had no case like this one, so this counts as unchecked.", "On 14 measured vertical detachment energies (two thirds of them of metal halides' closed-shell anions), ωB97M-V is off by a mean of 0.13 eV (2.7%), but that is too few to judge. It gave no value for 1 more. Its mean signed error is -2.0%, and its largest is 0.22 eV. Its differences between related molecules are 17% off, and 5 of the 5 that are clearly not zero have the right sign. The other methods' mean errors are PBE0-D3(BJ) 11.1% on 14, r²SCAN-D4 15.0% on 14, B2GP-PLYP-D3(BJ) 5.4% on 14, CCSD(T) 1.2% on 14.", "On 16 measured thresholds of dissociative ionisation (of halomethanes, three hydrides and three carbonyls), ωB97M-V is off by a mean of 0.25 eV (2.1%), which passes the limit of 3% that was set beforehand, as do its trends. It had no case like this one, so this counts as unchecked.", "Vertical affinities and the other thresholds have no check of their own."], "check_of_the_search": "120 of these molecules, of up to 25 atoms, were drawn at random and calculated again from other starts, with twice the search. Of 63 main-group ones, 59 kept their ionisation energies and adiabatic affinity within 0.05 eV (about 0.5% of an ionisation energy), and in 1 a value changed by over 0.2 eV or only one search found the ion. Of 57 with a transition metal, 54 kept their ionisation energies and adiabatic affinity within 0.05 eV (about 0.5% of an ionisation energy), and in none a value changed by over 0.2 eV or only one search found the ion.", "check_in_a_second_code": "Psi4 1.11 repeated ωB97M-V's single points for 56 small molecules drawn at random, from its own first guess and with no search for the electronic state. Of 99 adiabatic ionisation energies and affinities, 88 agree within 0.02 eV (about 0.2% of an ionisation energy, or 1% of an affinity), and 9 differ by over 0.1 eV. In 8 of those Psi4's total energies are the higher, as they would be if it stopped in a higher state. The median difference is 0.3 meV. ", "doubts": ["For 53 smaller compounds of Ti(IV), ωB97M-V's adiabatic affinities were a median 0.24 eV (14%) above CCSD(T)'s, its covalent bond energies 0.31 eV (8%) below, and its thresholds of attachment 0.37 eV (15%) below. The double hybrid's medians were within about 0.1 eV.", "Some of these results are doubtful; see the notes after them."], "ionisation": {"vertical_ionisation_energy": {"eV": {"ωB97M-V": 7.79, "PBE0-D3(BJ)": 7.59, "r²SCAN-D4": 7.39, "B2GP-PLYP-D3(BJ)": 7.75}, "agreement": "They agree on its sign, and span 0.40 eV (5% of ωB97M-V's).", "of_which_eV": {"spin–orbit": 0.0}}, "adiabatic_ionisation_energy": {"eV": {"ωB97M-V": 6.91, "PBE0-D3(BJ)": 6.74, "r²SCAN-D4": 6.66, "B2GP-PLYP-D3(BJ)": 6.9}, "agreement": "They agree on its sign, and span 0.25 eV (4% of ωB97M-V's).", "of_which_eV": {"zero-point": -0.01, "spin–orbit": 0.0}}, "the_ion's_relaxation_from_the_neutral's_structure_in_ωB97M-V_eV": -0.87, "the_orbital_that_is_emptied_in_ωB97M-V": {"percent_on": {"N 2p": 64, "H 1s": 16, "Ti 3d": 13}, "rms_radius_Å": 1.6, "without_that_electron_it_is_a": "doublet"}}, "attachment": {"adiabatic_electron_affinity": {"eV": {"ωB97M-V": 0.95, "PBE0-D3(BJ)": 0.77, "r²SCAN-D4": 0.46, "B2GP-PLYP-D3(BJ)": 0.5}, "agreement": "They agree on its sign, and span 0.49 eV (52% of ωB97M-V's).", "of_which_eV": {"zero-point": 0.13, "spin–orbit": 0.0}}, "anion's_vertical_detachment_energy": {"eV": {"ωB97M-V": 1.46, "PBE0-D3(BJ)": 1.23, "r²SCAN-D4": 0.88, "B2GP-PLYP-D3(BJ)": 0.94}, "agreement": "They agree on its sign, and span 0.58 eV (40% of ωB97M-V's).", "of_which_eV": {"spin–orbit": 0.0}}, "the_extra_electron's_orbital_in_the_relaxed_anion_in_ωB97M-V": {"percent_on": {"Ti 3d": 91}, "rms_radius_Å": 1.1, "without_that_electron_it_is_a": "singlet"}, "notes": ["At the neutral's structure, Ti(NMe2)3(O2CH)⁻ isn't bound in these calculations, so no vertical affinity is given."]}, "breaking": {"a_threshold_is": "The least energy that an electron has to bring, for two parts at rest in their lowest forms. An ion can appear later than that, since no barrier or rate of breaking is calculated, and attachment happens only at the molecule's resonances, which aren't calculated either. A negative threshold means that the step gives out energy. To break a bond into neutrals or an ion pair, an electron usually has to excite the molecule first, which can take several eV more than the energy given. Only the breaks that are listed were calculated, and another, such as one within a ligand or the loss of H2 or HX, may need less.", "breaks": [{"parts": [{"species": "Ti(NMe2)2(O2CH)", "name": "bis(dimethylamido)(formato)titanium", "spins": {"Ti(NMe2)2(O2CH)": "doublet", "Ti(NMe2)2(O2CH)⁺": "singlet", "Ti(NMe2)2(O2CH)⁻": "triplet"}, "in_ωB97M-V_eV": {"adiabatic ionisation energy": 6.12, "adiabatic electron affinity": 0.2}}, {"species": "NMe2", "name": "dimethylaminyl radical", "spins": {"NMe2": "doublet", "NMe2⁺": "singlet", "NMe2⁻": "singlet"}, "in_ωB97M-V_eV": {"adiabatic ionisation energy, to NMe2⁺ (rearranged)": 5.76, "adiabatic electron affinity": 0.47}, "notes": ["NMe2⁺ has 1 stretched or broken C–H bond (1.97 Å) and 1 new N–H contact at a bonding distance (1.02 Å).", "In the search's def2-SVP, the lowest form with the neutral's bonds is a triplet 3.2 eV higher, which may not be a minimum."]}], "thresholds": [{"bond dissociation energy at 0 K": "Ti(NMe2)3(O2CH) → Ti(NMe2)2(O2CH) + NMe2", "eV": {"ωB97M-V": 2.76, "PBE0-D3(BJ)": 2.79, "r²SCAN-D4": 3.03, "B2GP-PLYP-D3(BJ)": 3.22}, "agreement": "They agree on its sign, and span 0.46 eV (17% of ωB97M-V's).", "of_which_eV": {"zero-point": -0.16, "spin–orbit": 0.0}}, {"dissociative ionisation": "e⁻ + Ti(NMe2)3(O2CH) → Ti(NMe2)2(O2CH)⁺ + NMe2 + 2 e⁻", "eV": {"ωB97M-V": 8.88, "PBE0-D3(BJ)": 8.74, "r²SCAN-D4": 8.71, "B2GP-PLYP-D3(BJ)": 8.93}, "agreement": "They agree on its sign, and span 0.22 eV (2% of ωB97M-V's).", "of_which_eV": {"zero-point": -0.1, "spin–orbit": 0.0}, "dissociation_energy_of_Ti(NMe2)3(O2CH)⁺_into_these_in_ωB97M-V_eV": 1.97}, {"dissociative ionisation": "e⁻ + Ti(NMe2)3(O2CH) → Ti(NMe2)2(O2CH) + NMe2⁺ (rearranged) + 2 e⁻", "eV": {"ωB97M-V": 8.52, "PBE0-D3(BJ)": 8.68, "r²SCAN-D4": 9.02, "B2GP-PLYP-D3(BJ)": 8.95}, "agreement": "They agree on its sign, and span 0.50 eV (6% of ωB97M-V's).", "of_which_eV": {"zero-point": -0.01, "spin–orbit": 0.0}, "dissociation_energy_of_Ti(NMe2)3(O2CH)⁺_into_these_in_ωB97M-V_eV": 1.61}, {"dissociative attachment": "e⁻ + Ti(NMe2)3(O2CH) → Ti(NMe2)2(O2CH)⁻ + NMe2", "eV": {"ωB97M-V": 2.56, "PBE0-D3(BJ)": 2.65, "r²SCAN-D4": 2.92, "B2GP-PLYP-D3(BJ)": 3.18}, "agreement": "They agree on its sign, and span 0.62 eV (24% of ωB97M-V's).", "of_which_eV": {"zero-point": -0.27, "spin–orbit": 0.0}, "dissociation_energy_of_Ti(NMe2)3(O2CH)⁻_into_these_in_ωB97M-V_eV": 3.51}, {"dissociative attachment": "e⁻ + Ti(NMe2)3(O2CH) → Ti(NMe2)2(O2CH) + NMe2⁻", "eV": {"ωB97M-V": 2.29, "PBE0-D3(BJ)": 2.39, "r²SCAN-D4": 2.63, "B2GP-PLYP-D3(BJ)": 2.76}, "agreement": "They agree on its sign, and span 0.47 eV (21% of ωB97M-V's).", "of_which_eV": {"zero-point": -0.23, "spin–orbit": 0.0}, "dissociation_energy_of_Ti(NMe2)3(O2CH)⁻_into_these_in_ωB97M-V_eV": 3.25}, {"ion pair": "e⁻ + Ti(NMe2)3(O2CH) → Ti(NMe2)2(O2CH)⁻ + NMe2⁺ (rearranged) + e⁻", "eV": {"ωB97M-V": 8.32, "PBE0-D3(BJ)": 8.54, "r²SCAN-D4": 8.91, "B2GP-PLYP-D3(BJ)": 8.91}, "agreement": "They agree on its sign, and span 0.59 eV (7% of ωB97M-V's).", "of_which_eV": {"zero-point": -0.12, "spin–orbit": 0.0}}]}, {"parts": [{"species": "Ti(NMe2)3", "name": "tris(dimethylamido)titanium", "spins": {"Ti(NMe2)3": "doublet", "Ti(NMe2)3⁺": "singlet", "Ti(NMe2)3⁻": "triplet"}, "in_ωB97M-V_eV": {"adiabatic ionisation energy": 5.76, "adiabatic electron affinity": 0.04}}, {"species": "O2CH", "name": "the neutral radical of the formato ligand", "spins": {"O2CH": "doublet", "O2CH⁺": "singlet", "O2CH⁻": "singlet"}, "in_ωB97M-V_eV": {"adiabatic ionisation energy, to O2CH⁺ (rearranged)": 7.45, "adiabatic electron affinity": 3.5}, "notes": ["O2CH⁺ has 1 stretched or broken C–H bond (1.91 Å) and 1 new O–H contact at a bonding distance (0.99 Å).", "In the search's def2-SVP, the lowest form with the neutral's bonds is a triplet 4.2 eV higher, which may not be a minimum."]}], "thresholds": [{"bond dissociation energy at 0 K": "Ti(NMe2)3(O2CH) → Ti(NMe2)3 + O2CH", "eV": {"ωB97M-V": 4.93, "PBE0-D3(BJ)": 4.79, "r²SCAN-D4": 4.9, "B2GP-PLYP-D3(BJ)": 5.43}, "agreement": "They agree on its sign, and span 0.64 eV (13% of ωB97M-V's).", "of_which_eV": {"zero-point": -0.21, "spin–orbit": 0.0}}, {"dissociative ionisation": "e⁻ + Ti(NMe2)3(O2CH) → Ti(NMe2)3⁺ + O2CH + 2 e⁻", "eV": {"ωB97M-V": 10.69, "PBE0-D3(BJ)": 10.39, "r²SCAN-D4": 10.3, "B2GP-PLYP-D3(BJ)": 10.72}, "agreement": "They agree on its sign, and span 0.42 eV (4% of ωB97M-V's).", "of_which_eV": {"zero-point": -0.12, "spin–orbit": 0.0}, "dissociation_energy_of_Ti(NMe2)3(O2CH)⁺_into_these_in_ωB97M-V_eV": 3.78}, {"dissociative ionisation": "e⁻ + Ti(NMe2)3(O2CH) → Ti(NMe2)3 + O2CH⁺ (rearranged) + 2 e⁻", "eV": {"ωB97M-V": 12.38, "PBE0-D3(BJ)": 12.44, "r²SCAN-D4": 12.71, "B2GP-PLYP-D3(BJ)": 12.78}, "agreement": "They agree on its sign, and span 0.40 eV (3% of ωB97M-V's).", "of_which_eV": {"zero-point": -0.11, "spin–orbit": 0.0}, "dissociation_energy_of_Ti(NMe2)3(O2CH)⁺_into_these_in_ωB97M-V_eV": 5.47}, {"dissociative attachment": "e⁻ + Ti(NMe2)3(O2CH) → Ti(NMe2)3⁻ + O2CH", "eV": {"ωB97M-V": 4.9, "PBE0-D3(BJ)": 4.71, "r²SCAN-D4": 4.89, "B2GP-PLYP-D3(BJ)": 5.47}, "agreement": "They agree on its sign, and span 0.76 eV (16% of ωB97M-V's).", "of_which_eV": {"zero-point": -0.34, "spin–orbit": 0.0}, "dissociation_energy_of_Ti(NMe2)3(O2CH)⁻_into_these_in_ωB97M-V_eV": 5.85}, {"dissociative attachment": "e⁻ + Ti(NMe2)3(O2CH) → Ti(NMe2)3 + O2CH⁻", "eV": {"ωB97M-V": 1.44, "PBE0-D3(BJ)": 1.45, "r²SCAN-D4": 1.7, "B2GP-PLYP-D3(BJ)": 1.82}, "agreement": "They agree on its sign, and span 0.38 eV (26% of ωB97M-V's).", "of_which_eV": {"zero-point": -0.15, "spin–orbit": 0.0}, "dissociation_energy_of_Ti(NMe2)3(O2CH)⁻_into_these_in_ωB97M-V_eV": 2.39}, {"ion pair": "e⁻ + Ti(NMe2)3(O2CH) → Ti(NMe2)3⁺ + O2CH⁻ + e⁻", "eV": {"ωB97M-V": 7.19, "PBE0-D3(BJ)": 7.06, "r²SCAN-D4": 7.1, "B2GP-PLYP-D3(BJ)": 7.11}, "agreement": "They agree on its sign, and span 0.13 eV (2% of ωB97M-V's).", "of_which_eV": {"zero-point": -0.06, "spin–orbit": 0.0}}]}], "notes": ["In ωB97M-V the lowest dissociative ionisation here is e⁻ + Ti(NMe2)3(O2CH) → Ti(NMe2)2(O2CH) + NMe2⁺ (rearranged) + 2 e⁻, at 8.52 eV. Another is lower in r²SCAN-D4 and B2GP-PLYP-D3(BJ).", "Of the thresholds given, the lowest whose ion keeps its own bonds is e⁻ + Ti(NMe2)3(O2CH) → Ti(NMe2)2(O2CH)⁺ + NMe2 + 2 e⁻, at 8.88 eV.", "In ωB97M-V the lowest dissociative attachment here is e⁻ + Ti(NMe2)3(O2CH) → Ti(NMe2)3 + O2CH⁻, at 1.44 eV. It's the lowest in the other methods too."]}, "structures": [{"species": "Ti(NMe2)3(O2CH)", "spin": "singlet", "in_ωB97X-D3(BJ)": {"parts": [{"part": "Ti", "count": 1, "Hirshfeld_charge_e": 0.5}, {"part": "NMe2", "count": 1, "distances_Å": {"Ti–N": 1.883}, "Hirshfeld_charge_e": -0.1}, {"part": "NMe2", "count": 1, "distances_Å": {"Ti–N": 1.873}, "Hirshfeld_charge_e": -0.09}, {"part": "NMe2", "count": 1, "distances_Å": {"Ti–N": 1.859}, "Hirshfeld_charge_e": -0.04}, {"part": "O2CH", "count": 1, "distances_Å": {"Ti–O": [2.142, 2.26]}, "Hirshfeld_charge_e": -0.27}], "angles_degrees": {"N–Ti–N": [102, 103, 108], "N–Ti–O": [91, 93, 97, 116, 129, 150], "O–Ti–O": [59]}, "zero_point_energy_eV": 7.386, "atoms_Å": "Ti 0.000 0.000 0.000; C -1.101 -2.353 1.251; N 0.120 -1.646 0.906; C 1.304 -2.330 1.382; H -1.094 -3.381 0.839; H -1.983 -1.831 0.851; H -1.231 -2.431 2.347; H 1.286 -2.456 2.482; H 2.205 -1.766 1.108; H 1.385 -3.342 0.939; C -0.625 -1.843 -2.290; N -0.399 -0.516 -1.755; C -0.421 0.511 -2.786; H -1.614 -1.914 -2.782; H 0.140 -2.102 -3.048; H -0.579 -2.591 -1.488; H -1.408 0.561 -3.284; H -0.213 1.502 -2.357; H 0.338 0.303 -3.566; C 2.809 0.728 -0.947; N 1.761 0.595 0.033; C 2.031 1.212 1.316; H 3.744 0.240 -0.607; H 3.043 1.791 -1.151; H 2.501 0.253 -1.890; H 1.160 1.093 1.991; H 2.224 2.296 1.221; H 2.893 0.743 1.827; O -0.821 2.102 -0.127; C -1.673 1.765 0.728; O -1.660 0.595 1.217; H -2.444 2.486 1.071"}}, {"species": "Ti(NMe2)3(O2CH)⁺", "spin": "doublet", "⟨S²⟩_in_ωB97M-V": 0.77, "starts_relaxed": {"by the learned potential": 36, "by DFT": 2}, "in_ωB97X-D3(BJ)": {"parts": [{"part": "Ti", "count": 1, "Hirshfeld_charge_e": 0.54, "Hirshfeld_spin": -0.06}, {"part": "NMe2", "count": 1, "distances_Å": {"Ti–N": 2.121}, "Hirshfeld_charge_e": 0.36, "Hirshfeld_spin": 0.91}, {"part": "NMe2", "count": 1, "distances_Å": {"Ti–N": 1.82}, "Hirshfeld_charge_e": 0.11, "Hirshfeld_spin": 0.01}, {"part": "NMe2", "count": 1, "distances_Å": {"Ti–N": 1.838}, "Hirshfeld_charge_e": 0.12, "Hirshfeld_spin": 0.14}, {"part": "O2CH", "count": 1, "distances_Å": {"Ti–O": [2.074, 2.075]}, "Hirshfeld_charge_e": -0.12, "Hirshfeld_spin": 0.0}], "angles_degrees": {"N–Ti–N": [92, 98, 114], "N–Ti–O": [85, 101, 104, 117, 130, 147], "O–Ti–O": [63]}, "zero_point_energy_eV": 7.376, "atoms_Å": "Ti 0.000 0.000 0.000; C -0.179 -2.082 2.405; N 0.354 -1.778 1.102; C 1.354 -2.704 0.630; H -0.455 -3.149 2.472; H -1.048 -1.453 2.627; H 0.608 -1.905 3.162; H 2.183 -2.759 1.360; H 1.745 -2.394 -0.346; H 0.921 -3.717 0.554; C -0.676 -1.948 -2.124; N -0.033 -0.727 -1.668; C 0.486 0.146 -2.717; H -1.494 -1.720 -2.828; H 0.049 -2.604 -2.636; H -1.102 -2.496 -1.270; H -0.310 0.405 -3.434; H 0.859 1.091 -2.287; H 1.317 -0.336 -3.261; C 2.929 0.802 -0.173; N 1.636 0.691 0.475; C 1.552 1.289 1.800; H 3.710 0.320 0.439; H 3.207 1.861 -0.312; H 2.907 0.312 -1.156; H 0.539 1.150 2.227; H 1.744 2.374 1.761; H 2.270 0.823 2.497; O -1.136 1.725 -0.189; C -2.026 1.208 0.542; O -1.804 0.051 1.025; H -2.968 1.741 0.764"}}, {"species": "Ti(NMe2)3(O2CH)⁻", "spin": "doublet", "⟨S²⟩_in_ωB97M-V": 0.75, "starts_relaxed": {"by the learned potential": 36, "by DFT": 3}, "in_ωB97X-D3(BJ)": {"parts": [{"part": "Ti", "count": 1, "Hirshfeld_charge_e": 0.43, "Hirshfeld_spin": 0.9}, {"part": "NMe2", "count": 3, "distances_Å": {"Ti–N": 1.974}, "Hirshfeld_charge_e": -0.34, "Hirshfeld_spin": 0.04}, {"part": "O2CH", "count": 1, "distances_Å": {"Ti–O": [2.148, 2.495]}, "Hirshfeld_charge_e": -0.4, "Hirshfeld_spin": 0.03}], "angles_degrees": {"N–Ti–N": [101, 121], "N–Ti–O": [90, 91, 100, 115, 157], "O–Ti–O": [57]}, "zero_point_energy_eV": 7.251, "atoms_Å": "Ti 0.000 0.000 0.000; C 1.194 0.510 2.752; N 0.997 -0.400 1.656; C 1.634 -1.668 1.888; H 2.273 0.723 2.945; H 0.783 0.120 3.714; H 0.698 1.471 2.544; H 1.248 -2.185 2.799; H 2.738 -1.579 2.028; H 1.464 -2.341 1.031; C 2.853 -0.104 -1.086; N 1.440 -0.154 -1.351; C 1.170 -0.364 -2.749; H 3.363 0.717 -1.644; H 3.035 0.056 -0.012; H 3.375 -1.047 -1.380; H 0.086 -0.366 -2.941; H 1.583 -1.331 -3.122; H 1.610 0.434 -3.392; C -1.861 -2.059 1.278; N -1.440 -1.355 0.095; C -2.192 -1.766 -1.061; H -2.938 -1.890 1.513; H -1.272 -1.728 2.148; H -1.735 -3.163 1.184; H -1.881 -1.198 -1.951; H -3.288 -1.598 -0.938; H -2.065 -2.851 -1.289; O -0.629 2.010 0.421; C -1.261 2.212 -0.666; O -1.368 1.370 -1.574; H -1.742 3.213 -0.789"}}], "notes_on_the_results": {"doubts": ["The singlet of Ti(NMe2)2(O2CH)⁻ lies too close to its triplet to be sure of its spin.", "The singlet of Ti(NMe2)3⁻ lies too close to its triplet to be sure of its spin."]}, "run_times": ["ωB97X-D3(BJ) relaxations of a neutral species, with its vibrations, and its single points in four functionals and with spin–orbit coupling, and its ions at that structure, its Hartree–Fock orbitals and its dipole in small fields, in PySCF, 3 runs (23 to 32 atoms): 1,524 to 3,871 s each on 16 vCPUs (AMD EPYC).", "search over the ions' shapes, conformers and spins, with the learned potential OrbMol-v2, 5 runs (4 to 32 atoms): 30 to 300 s each on 4 vCPUs (AMD EPYC, Intel Xeon).", "ωB97X-D3(BJ) relaxations of a cation, with its vibrations, and its single points in four functionals and with spin–orbit coupling, in PySCF, 3 runs (23 to 32 atoms): 1,168 to 7,552 s each on 16 vCPUs (AMD EPYC).", "ωB97X-D3(BJ) relaxations of an anion, with its vibrations, and its single points in four functionals and with spin–orbit coupling, in PySCF, 3 runs (23 to 32 atoms): 2,373 to 7,086 s each on 16 vCPUs (AMD EPYC).", "search over shapes, conformers and spins, with the learned potential OrbMol-v2 (23 atoms): 84 s on 4 vCPUs (AMD EPYC).", "ωB97X-D3(BJ) relaxations of a neutral species, with its vibrations, and its single points in four functionals and with spin–orbit coupling, and its ions at that structure, its Hartree–Fock orbitals and its dipole in small fields, in PySCF, 2 runs (4 to 9 atoms): 156 to 333 s each on 4 vCPUs (AMD EPYC).", "ωB97X-D3(BJ) relaxations of a cation, with its vibrations, and its single points in four functionals and with spin–orbit coupling, in PySCF, 2 runs (4 to 9 atoms): 100 to 185 s each on 4 vCPUs (AMD EPYC, Intel Xeon).", "ωB97X-D3(BJ) relaxations of an anion, with its vibrations, and its single points in four functionals and with spin–orbit coupling, in PySCF, 2 runs (4 to 9 atoms): 104 to 236 s each on 4 vCPUs (AMD EPYC)."]}